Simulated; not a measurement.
{"formula": "Hf6ON", "space_group": "P-31c", "property": "relaxed structure and formation energy", "method": {"name": "r²SCAN", "program": "dft", "known_error": "On compounds other than oxides and halides in our tests, it missed measured formation enthalpies by 0.06 eV per atom and volumes by 1.6% on average. Its competing phases and elements may have used any of our builds. Put on one zero, their energies agreed within 0.13 meV per atom in nine of ten, but about one magnetic run in fifty ended in another state."}, "notes": ["A learned potential took the relaxation's first steps, and DFT finished it. No distortion of lower symmetry was looked for, except any that an order of spins or orbitals brings, so the crystal may be unstable against one.", "The values with spin–orbit coupling rest on a further run, with no atom moved. All the others leave it out.", "The hull is built from a list of measured and predicted phases of these elements, in the same method. Most of those were relaxed by a learned potential and then loosely by DFT, which in a few left the potential's cell as it was.", "In our tests the cohesive energies of 22 transition metals missed by 0.4 eV per atom on average, and a compound carries its elements' errors in proportion.", "The states at the Fermi level are averaged over about 0.1 eV.", "The formation energy is relative to hcp Hf, O₂ molecules and N₂ molecules."], "values": {"formation_energy_eV_per_atom": -1.254, "energy_above_hull_meV_per_atom": 4, "cohesive_energy_eV_per_atom": 6.98, "band_gap_eV": 0.0, "states_at_fermi_level_per_eV_per_atom": 0.61, "unenhanced_sommerfeld_coefficient_mJ_per_K2_per_mol_of_atoms": 1.44, "density_g_per_cm3": 13.26, "volume_Å3_per_atom": 17.24, "magnetic_order": "none", "formation_energy_with_spin_orbit_eV_per_atom": -1.254, "band_gap_with_spin_orbit_eV": 0.0, "states_at_fermi_level_with_spin_orbit_per_eV_per_atom": 0.61, "dimensions_of_bonding": 3, "is_polar": false, "nearest_neighbours_Å": {"Hf–N": 2.22, "Hf–O": 2.26}, "neighbours": {"Hf": "1 N at 2.22 Å, 1 O at 2.26 Å (N–Hf–O 134°) and 12 Hf at 3.12 to 3.29 Å", "O": "6 Hf at 2.26 Å [OHf₆ octahedron]", "N": "6 Hf at 2.22 Å [NHf₆ octahedron]"}, "lowest_mixture_of_other_formulas": [{"formula": "Hf3N", "space_group": "P6_322", "share_of_atoms": 0.5, "formation_energy_eV_per_atom": -1.051, "structure_is_from": "Alexandria"}, {"formula": "Hf6O", "space_group": "P-31c", "share_of_atoms": 0.398, "formation_energy_eV_per_atom": -0.865, "structure_is_by_analogy": true}, {"formula": "HfO2", "space_group": "P2_1/c", "share_of_atoms": 0.102, "formation_energy_eV_per_atom": -3.802, "structure_is_from": "the Materials Project"}], "energy_above_that_mixture_meV_per_atom": 4}, "structure": {"cell": {"a": 5.563, "c": 10.292}, "sites": [["Hf", "12i", 0.007, 0.3304, 0.1233], ["O", "2c", "1/3", "2/3", 0.25], ["N", "2b", 0, 0, 0]], "relaxed_in": "r²SCAN", "before_relaxation": {"source": "a calculated one from the Alexandria database", "space_group": "P-31c", "cell": {"a": 5.573, "c": 10.358}, "sites": [["Hf", "12i", 0.0069, 0.3297, 0.1234], ["O", "2c", "1/3", "2/3", 0.25], ["N", "2b", 0, 0, 0]]}}, "notes_on_the_results": {"notes": ["Another structure of this formula, one from Alexandria in space group R-3, is level with the crystal, and has nearly the same volume.", "No lower state came from starting with parallel spins."]}, "run_times": {"relaxation_and_ground_state": ["The learned potential PET-MAD, first guess at the structure, which DFT may not use (16 atoms): 12 s on 4 vCPUs (Intel Xeon).", "r²SCAN single point, 2 runs (16 atoms): 18 s (150 k-points, light settings) and 23 s (48 k-points, spin-polarised) on 4 vCPUs (AMD EPYC).", "r²SCAN single point, 3 runs (16 atoms): from 9 s to 22 s (both of those: 150 k-points, spin-polarised, light settings) on 16 vCPUs, summing to 47 s.", "r²SCAN relaxation (16 atoms, 196 k-points, 6 steps): 16 s on 16 vCPUs (AMD EPYC).", "r²SCAN single point with band energies (16 atoms, 196 k-points, bands at 123 k-points): 25 s on 16 vCPUs (AMD EPYC).", "r²SCAN single point with density of states (16 atoms, 75 k-points, 600-point k-mesh for the density of states): 12 s on 16 vCPUs (AMD EPYC).", "r²SCAN+SOC single point with density of states (16 atoms, 75 k-points, 600-point k-mesh for the density of states): 56 s on 16 vCPUs (AMD EPYC).", "Together these used 45 vCPU-minutes."]}}